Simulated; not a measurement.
{"material": "amorphous SiO₂/largely crystalline HfO₂ with an oxide layer of 75% Y and 25% Li", "family": "dipole layers between amorphous silica and largely crystalline hafnia", "design": {"dopant": "Li", "codopant": "Y", "share": 75}, "added_cations_1e14_per_cm2": {"Li": 1.81, "Y": 5.44}, "method": "Learned potentials made this structure. NEP89 quenched the two films, and PET-MAD relaxed them, and then, with every mass set to 25 u, melted the middle of the stack at 5000 K, held it at 3200 K for 4.5 ps, cooled it to 1400 K in 9 ps and then to 100 K, and relaxed it. r²SCAN at 500 eV (PAW, Γ point, dipole correction) then relaxed it for up to 12 steps, towards 0.12 eV/Å. Atoms tagged 0 stayed where the potentials put them, and those tagged 2 moved as one body. The undoped stacks' and crystalline oxides' values were calculated beforehand in the DFT code, with the same PAW files. A threshold shift is the vacuum step of a blank, which is the same stack with a layer of HfO₂, less this stack's.", "check_against_measurements": "This method missed its check: for six elements, differences between mean shifts were 0.32 V off, where 0.25 was allowed and predicting no change gives 0.44. That supports a large change's direction, and not its size. The other quantities are unchecked. No measured shift was compared for Li. Measured with Y alone, in other stacks: −0.14 V for 0.1 nm of its oxide, and −0.22 V for 0.7 nm (Zheng et al., IEEE Transactions on Electron Devices, 2022).", "limits": "There is no silicon channel, gate metal or fixed charge, and the layer was put at the interface by hand. The potentials have no explicit long-range electrostatics. PET-MAD's energies favour large dipoles more than r²SCAN's do, so it probably exaggerates differences between layers. The slab's free faces can set its gap. The melt's height is fixed by an assumed volume for each oxide, which the added thickness mostly repeats.", "note": "This is one small glass. Its step scatters from glass to glass by 0.6 to 1.2 V, depending on the layer, so only the mean of many is a prediction. A state's shares are as the DFT code divides it among the atoms, and another division would give other shares.", "zero_of_the_shifts": "The blank only adds HfO₂ to HfO₂, which should shift nothing, yet its vacuum step lies 0.26 ± 0.05 V from that of the stack with no layer, for an unknown cause. So the zero of these shifts is unsure by about that much, and those from the blank were mostly more negative than the measured ones.", "threshold_shift_of_all_cells_V": {"mean": -0.529, "standard_error": 0.073, "cells": 128, "mean_from_the_stack_with_no_layer": -0.265}, "r2SCAN": {"vacuum_step_hafnia_less_silica_eV": 0.289, "slab_gap_eV": 3.75, "highest_filled_state_shares": {"Si": 0.0, "O": 0.95, "Hf": 0.05, "Y": 0.0, "Li": 0.0}, "lowest_empty_state_shares": {"Si": 0.36, "O": 0.63, "Hf": 0.0, "Y": 0.0, "Li": 0.01}, "threshold_shift_V": -0.91, "largest_force_left_eV_per_angstrom": 0.107, "dopants": {"Li": {"effective_coordination_number": 3.15, "oxygen_bond_angstrom": 1.916, "share_of_its_oxygens_on_Si": 0.86, "share_of_its_oxygens_on_Hf": 0.14}, "Y": {"effective_coordination_number": 5.23, "oxygen_bond_angstrom": 2.253, "share_of_its_oxygens_on_Si": 0.5, "share_of_its_oxygens_on_Hf": 0.62}}, "Si_O_Si_bridges": 41, "oxygens_on_one_Si": 14, "O_O_bonds": 0}, "structure_from_the_learned_potentials": {"cell_angstrom": [10.5, 10.5, 29.0], "elements": "Si O O Si Si O O O O Si O O O Si O Si O Si O O O O Si O Si Si Si Si O O Si O O O Si Si Si Si O O O O Si O O O Si O O O O O O O O Si O O O O O O O O O Si O Si O Si O Si O O O Hf O O Hf O Hf Hf Hf O O Hf Hf O Hf O O O Hf O Hf O O O O O Hf Hf O O Hf O Hf O O O O O O Hf Hf O O Hf O O O O O Hf O Hf O O O Hf O Hf O O O Hf Hf O O Hf O O O O Y Y O Li O O Y Li O O O Y O Y O O O Y", "tags": "011110101110101011011100011100110011010010000101001111111101111000100001212211212121211222211211112122212211112111122122121122222212211212112121111111111111111111", "positions_angstrom": [[6.169, 8.598, 8.532], [1.297, 9.987, 11.328], [9.745, 3.176, 9.719], [10.23, 9.856, 10.857], [7.852, 2.96, 12.806], [3.147, 6.063, 6.773], [2.864, 5.124, 10.772], [7.966, 6.501, 6.03], [5.5, 8.085, 9.936], [8.2, 8.057, 12.328], [8.025, 1.566, 13.575], [3.481, 0.656, 8.193], [9.318, 3.64, 12.27], [1.668, 5.991, 7.463], [6.635, 8.749, 12.324], [1.436, 3.488, 6.164], [10.428, 8.059, 15.287], [1.078, 9.128, 14.959], [7.749, 8.847, 8.724], [1.35, 5.415, 13.822], [5.199, 1.146, 10.195], [1.77, 7.43, 11.423], [9.06, 3.06, 6.51], [9.16, 4.525, 7.154], [2.323, 1.757, 8.381], [10.392, 3.812, 11.05], [5.319, 1.987, 11.569], [1.645, 6.182, 10.471], [2.502, 4.258, 5.151], [5.231, 5.897, 5.373], [8.837, 7.875, 9.421], [6.731, 2.866, 11.618], [0.892, 1.212, 8.902], [1.892, 6.64, 8.943], [5.294, 8.039, 11.566], [0.58, 1.514, 15.761], [6.396, 6.218, 6.517], [2.268, 8.833, 12.044], [6.425, 4.864, 7.454], [9.197, 1.808, 7.543], [8.496, 6.944, 13.471], [5.918, 7.503, 7.373], [6.14, 3.351, 6.877], [2.119, 2.193, 6.828], [5.834, 2.175, 7.947], [2.878, 2.912, 9.347], [3.899, 4.96, 5.8], [3.898, 8.891, 11.85], [10.445, 3.09, 5.569], [4.702, 3.563, 6.128], [2.246, 9.21, 16.087], [5.083, 1.066, 12.806], [0.258, 5.366, 10.744], [1.315, 3.089, 11.453], [5.278, 6.541, 12.156], [2.759, 3.499, 10.838], [4.178, 3.196, 11.542], [9.424, 0.653, 10.215], [7.493, 2.953, 5.995], [3.654, 6.676, 14.767], [8.28, 7.318, 10.847], [10.19, 8.705, 9.721], [9.355, 3.883, 20.182], [9.209, 6.753, 8.361], [0.376, 6.528, 6.543], [5.028, 0.92, 8.611], [9.3, 9.333, 12.139], [9.854, 1.72, 9.026], [5.696, 10.062, 8.111], [9.309, 6.097, 6.913], [1.32, 4.409, 7.524], [2.636, 5.399, 14.774], [7.39, 10.246, 22.031], [8.09, 9.388, 14.666], [2.136, 2.51, 23.797], [5.64, 3.881, 22.322], [7.104, 9.996, 18.836], [0.526, 9.219, 18.281], [3.892, 6.465, 23.424], [2.167, 8.99, 20.259], [2.14, 3.88, 22.324], [6.042, 0.439, 17.429], [9.139, 9.132, 22.324], [3.749, 9.285, 18.193], [5.642, 5.32, 23.848], [5.791, 4.87, 18.347], [0.571, 7.82, 19.716], [7.388, 7.72, 21.84], [0.392, 6.467, 23.424], [0.387, 7.719, 21.84], [9.139, 7.761, 23.797], [8.379, 8.29, 17.569], [2.08, 10.428, 17.811], [5.641, 0.07, 23.847], [9.017, 4.853, 18.412], [2.331, 6.576, 19.415], [0.021, 6.222, 18.625], [5.455, 9.72, 16.025], [2.137, 7.76, 23.799], [10.223, 2.78, 15.223], [2.139, 9.131, 22.325], [7.391, 6.466, 23.423], [3.884, 7.719, 21.841], [7.956, 0.957, 16.93], [0.39, 1.217, 23.422], [0.39, 10.244, 22.034], [0.246, 2.398, 19.746], [5.624, 8.616, 20.278], [2.069, 1.34, 19.288], [2.056, 3.779, 20.138], [0.386, 2.468, 21.838], [1.893, 8.848, 13.585], [4.558, 1.557, 18.164], [8.357, 7.73, 15.637], [7.387, 8.045, 19.523], [9.14, 0.07, 23.848], [3.883, 2.468, 21.838], [1.791, 4.974, 18.3], [0.391, 4.996, 22.034], [2.14, 0.069, 23.848], [5.38, 3.834, 20.074], [5.637, 2.511, 23.793], [4.872, 6.752, 18.287], [3.849, 7.919, 19.695], [2.142, 5.318, 23.849], [3.89, 1.217, 23.422], [9.137, 2.511, 23.793], [3.89, 4.995, 22.034], [5.637, 7.761, 23.796], [9.14, 3.882, 22.322], [0.263, 3.64, 18.072], [7.39, 1.218, 23.42], [3.889, 10.244, 22.034], [9.499, 0.936, 19.682], [8.896, 5.366, 16.251], [5.639, 9.132, 22.323], [3.749, 2.634, 19.683], [7.385, 2.471, 21.837], [7.419, 6.062, 19.033], [9.113, 10.273, 18.171], [9.141, 5.32, 23.848], [9.188, 8.68, 20.133], [7.391, 4.997, 22.032], [6.379, 7.159, 15.523], [4.346, 7.948, 16.393], [9.876, 4.967, 14.369], [7.473, 4.095, 13.92], [4.781, 5.146, 11.139], [5.841, 1.769, 15.701], [2.12, 5.191, 16.333], [5.654, 5.593, 14.298], [9.274, 0.06, 13.799], [3.679, 4.03, 18.138], [7.455, 3.632, 18.034], [5.695, 4.454, 16.338], [6.359, 0.075, 14.194], [0.44, 0.187, 14.736], [4.02, 2.918, 16.142], [3.701, 4.202, 14.384], [2.184, 1.596, 16.18], [0.113, 0.888, 17.197], [7.678, 2.981, 15.981]]}, "structure_after_r2SCAN": {"cell_angstrom": [10.5, 10.5, 29.0], "elements": "Si O O Si Si O O O O Si O O O Si O Si O Si O O O O Si O Si Si Si Si O O Si O O O Si Si Si Si O O O O Si O O O Si O O O O O O O O Si O O O O O O O O O Si O Si O Si O Si O O O Hf O O Hf O Hf Hf Hf O O Hf Hf O Hf O O O Hf O Hf O O O O O Hf Hf O O Hf O Hf O O O O O O Hf Hf O O Hf O O O O O Hf O Hf O O O Hf O Hf O O O Hf Hf O O Hf O O O O Y Y O Li O O Y Li O O O Y O Y O O O Y", "tags": "011110101110101011011100011100110011010010000101001111111101111000100001212211212121211222211211112122212211112111122122121122222212211212112121111111111111111111", "positions_angstrom": [[6.169, 8.598, 8.532], [1.313, 10.066, 11.222], [9.75, 3.2, 9.68], [10.245, 9.892, 10.802], [7.797, 3.214, 12.766], [3.147, 6.063, 6.773], [2.84, 5.162, 10.791], [7.966, 6.501, 6.03], [5.464, 8.109, 9.903], [8.181, 8.208, 12.305], [8.032, 1.844, 13.546], [3.481, 0.656, 8.193], [9.239, 3.856, 12.178], [1.668, 5.991, 7.463], [6.631, 8.862, 12.226], [1.436, 3.488, 6.164], [10.419, 8.484, 15.265], [1.074, 9.528, 14.893], [7.749, 8.847, 8.724], [1.339, 5.826, 13.742], [5.201, 1.2, 10.185], [1.777, 7.522, 11.413], [9.06, 3.06, 6.51], [9.16, 4.525, 7.154], [2.323, 1.757, 8.381], [10.35, 3.905, 10.999], [5.3, 2.054, 11.558], [1.649, 6.251, 10.49], [2.502, 4.258, 5.151], [5.231, 5.897, 5.373], [8.849, 7.889, 9.419], [6.654, 3.023, 11.597], [0.892, 1.212, 8.902], [1.892, 6.64, 8.943], [5.284, 8.144, 11.533], [0.562, 1.926, 15.612], [6.396, 6.218, 6.517], [2.27, 8.949, 12.009], [6.425, 4.864, 7.454], [9.197, 1.808, 7.543], [8.465, 7.132, 13.48], [5.918, 7.503, 7.373], [6.14, 3.351, 6.877], [2.119, 2.193, 6.828], [5.834, 2.175, 7.947], [2.845, 2.939, 9.34], [3.899, 4.96, 5.8], [3.891, 8.998, 11.794], [10.445, 3.09, 5.569], [4.702, 3.563, 6.128], [2.235, 9.678, 16.019], [5.097, 1.12, 12.787], [0.244, 5.452, 10.701], [1.251, 3.161, 11.441], [5.258, 6.658, 12.132], [2.708, 3.536, 10.832], [4.097, 3.197, 11.562], [9.393, 0.669, 10.187], [7.493, 2.953, 5.995], [3.673, 7.131, 14.648], [8.312, 7.378, 10.862], [10.199, 8.742, 9.665], [9.33, 4.456, 20.105], [9.209, 6.753, 8.361], [0.376, 6.528, 6.543], [5.028, 0.92, 8.611], [9.33, 9.417, 12.091], [9.854, 1.72, 9.026], [5.696, 10.062, 8.111], [9.309, 6.097, 6.913], [1.32, 4.409, 7.524], [2.629, 5.873, 14.692], [7.361, 10.85, 21.946], [8.085, 9.625, 14.488], [2.107, 3.114, 23.711], [5.611, 4.486, 22.236], [7.1, 10.511, 18.793], [0.497, 9.725, 18.193], [3.863, 7.069, 23.339], [2.136, 9.572, 20.159], [2.111, 4.484, 22.238], [5.969, 0.898, 17.426], [9.11, 9.736, 22.238], [3.746, 9.838, 18.109], [5.614, 5.924, 23.762], [5.777, 5.388, 18.27], [0.541, 8.361, 19.645], [7.359, 8.324, 21.754], [0.363, 7.071, 23.339], [0.358, 8.323, 21.754], [9.111, 8.365, 23.712], [8.347, 8.775, 17.512], [2.038, 10.939, 17.741], [5.612, 0.674, 23.761], [8.99, 5.38, 18.34], [2.294, 7.152, 19.312], [-0.023, 6.762, 18.565], [5.485, 10.107, 16.059], [2.108, 8.364, 23.714], [10.198, 3.194, 15.093], [2.11, 9.735, 22.24], [7.362, 7.07, 23.338], [3.856, 8.323, 21.755], [7.883, 1.344, 16.787], [0.361, 1.821, 23.336], [0.361, 10.848, 21.948], [0.219, 2.966, 19.672], [5.594, 9.173, 20.191], [2.017, 1.914, 19.167], [2.02, 4.363, 20.053], [0.357, 3.072, 21.752], [1.87, 9.108, 13.534], [4.531, 2.088, 18.138], [8.362, 8.064, 15.644], [7.361, 8.567, 19.479], [9.111, 0.674, 23.762], [3.854, 3.072, 21.753], [1.756, 5.534, 18.218], [0.362, 5.6, 21.949], [2.112, 0.673, 23.762], [5.339, 4.406, 19.988], [5.608, 3.116, 23.707], [4.827, 7.257, 18.234], [3.819, 8.485, 19.618], [2.114, 5.922, 23.763], [3.861, 1.822, 23.337], [9.108, 3.116, 23.708], [3.861, 5.599, 21.948], [5.608, 8.365, 23.71], [9.111, 4.486, 22.236], [0.236, 4.178, 17.978], [7.362, 1.822, 23.335], [3.86, 10.848, 21.948], [9.472, 1.517, 19.525], [8.875, 5.865, 16.146], [5.61, 9.736, 22.238], [3.702, 3.2, 19.608], [7.356, 3.075, 21.751], [7.383, 6.587, 18.939], [9.09, 10.76, 18.086], [9.112, 5.924, 23.762], [9.165, 9.253, 20.044], [7.362, 5.601, 21.946], [6.357, 7.566, 15.524], [4.292, 8.388, 16.33], [9.861, 5.344, 14.271], [7.41, 4.377, 13.843], [4.712, 5.159, 11.318], [5.773, 2.187, 15.668], [2.106, 5.776, 16.258], [5.68, 5.984, 14.3], [9.27, 0.332, 13.697], [3.628, 4.55, 18.045], [7.452, 4.133, 17.964], [5.682, 4.872, 16.281], [6.422, 0.427, 14.278], [0.458, 0.586, 14.588], [3.98, 3.368, 16.099], [3.676, 4.647, 14.343], [2.152, 2.044, 16.072], [0.062, 1.314, 17.032], [7.629, 3.392, 15.95]]}, "run_times": ["melt and quench of 2 cells with the learned potential PET-MAD, 64 runs (162 atoms): 1,920 to 5,790 s each on 4 vCPUs (AMD EPYC, Intel Xeon).", "r²SCAN relaxation, 128 runs (162 atoms): 92 to 1,271 s each on 16 vCPUs (AMD EPYC, Intel Xeon).", "HSE06 single point, 4 runs (162 atoms): 438 to 804 s each on 16 vCPUs (AMD EPYC, Intel Xeon)."]}